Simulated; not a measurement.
{"formula": "Ca6BiO8", "space_group": "Fm-3m", "property": "magnetic ordering temperature, exchange couplings and magnons", "method": {"name": "r²SCAN linear response, with a classical Monte Carlo", "program": "The DFT code and UppASD 6.0.2"}, "notes": ["These values belong to the calculated collinear order, which may well not be the real one, and another order would have others.", "The spins are turned slightly, with all the electrons free to relax, and the energy is mapped on E = −Σ J e·e over pairs of unit vectors, so a positive J favours parallel spins.", "The model leaves out anisotropy, which can hold a collinear order against a small gain.", "The Curie–Weiss temperature is much rougher than an ordering temperature, and can have the wrong sign where couplings compete.", "A coupling's neighbours are the number of such pairs that an atom of its first site has, on average.", "An element's sites are numbered as they come in the structure.", "The values leave out spin–orbit coupling.", "The remaining notes are on the crystal's structure and ground state.", "Without a U, r²SCAN can turn an insulating oxide or halide with moments into a metal.", "r²SCAN can give a metal moments that are too large, or that the real one lacks, and can choose the wrong order."], "caution": "Some of these results are doubtful; see the notes after them.", "values": {"curie_temperature_K": null, "mean_field_temperature_K": null, "curie_weiss_temperature_K": 36, "model_keeps_the_order": false, "magnon_bandwidth_meV": null, "mean_spins_with_what_they_induce_μB": {"Bi": 0.17, "O2": 0.04}, "chief_couplings": [{"pair": "Bi–O2", "distance_Å": 2.24, "neighbours": 6, "J_meV": 4.75}, {"pair": "Bi–O2", "distance_Å": 8.54, "neighbours": 24, "J_meV": -0.07}, {"pair": "O2–O2", "distance_Å": 3.17, "neighbours": 4, "J_meV": 0.8}, {"pair": "O2–O2", "distance_Å": 3.64, "neighbours": 4, "J_meV": 0.04}, {"pair": "O2–O2", "distance_Å": 4.48, "neighbours": 1, "J_meV": 1.57}, {"pair": "Bi–Bi", "distance_Å": 6.81, "neighbours": 12, "J_meV": -0.18}]}, "structure": {"cell": {"a": 9.632}, "sites": [["Ca", "24d", 0, 0.25, 0.25], ["Bi", "4a", 0, 0, 0], ["O", "8c", 0.25, 0.25, 0.25], ["O", "24e", 0.2325, 0, 0]], "relaxed_in": "r²SCAN", "starting_structure": "a calculated one from the Alexandria database"}, "ground_state": {"method": "r²SCAN", "program": "dft", "energy_above_hull_meV_per_atom": 51, "magnetic_order": "ferromagnetic", "kind_of_order_is_decided_in_this_method": false}, "notes_on_the_results": {"notes": ["No d or f shell in it has a moment of over 0.25 μB, so the model takes the atoms with the largest moments for its spins. Such moments needn't act as rigid spins, so its temperatures may be far off.", "An oxide or a halide without a gap is often a false metal, whose couplings can be far from the real crystal's.", "In this calculation it is a metal.", "All of one atom's couplings add up to: Bi +24.0, O2 +8.68 meV. The model fades them out between 12 and 24 Å, and each sum is of the faded ones, though the chief couplings are given whole.", "Cooled in UppASD, the model ends in a spiral with a period of about 12 Å, 0.93 meV per spin below this order. That gain is 14.6% of the cooled state's energy. In that state the Bi–Bi pairs at 6.81 Å that are parallel in this order have a mean cosine of −0.21, and the Bi–O2 pairs at 8.54 Å that are parallel in this order have a mean cosine of −0.22.", "In a classical Monte Carlo (UppASD) the cooled state orders at 7.6 K, against 58 K in mean field. Since that state isn't the collinear order that was calculated, neither of its temperatures is given as a value. Couplings from small turns may not hold so far from the calculated order, so they suggest only that turning some spins would lower it. Moments this small change their size as they turn, which the model leaves out, so the temperatures may be wrong by a factor of two or more.", "The response is on a k-mesh of 432 points, with a smearing of 0.1 eV.", "A metal's distant couplings converge slowly. In our test on 142 metals of up to 16 atoms, by the force theorem, a k-mesh 1.5 times as fine, with the couplings faded out by 36 Å, changed the mean-field temperature by a median 1%. It changed those stiffnesses and magnon speeds that we would give as values by a median 3%, and one in ten by over 14%, and it reversed the order's stability against small turns in 9 of the metals.", "The remaining notes are on the crystal's structure and ground state.", "The magnetic order is undecided, since no order with opposed spins was tried.", "The ground state's Fermi level lies about 1.1 eV above a gap of about 1.3 eV, with 1 electron between them for every 15 atoms, and about 0.4 eV below a gap of about 2.3 eV, with 1 hole between them for every 15 atoms.", "By the formula's charges, its Bi has a partly filled s shell, so in the real crystal those ions may split into two valences, and have no moments. In our tests the lowest forms of BaBiO₃, SrBiO₃ and BiO₂ had two Bi sites and no moments."]}, "run_times": {"this_property": ["r²SCAN single point (15 atoms, 4×4×4 k-mesh, spin-polarised, light settings): 11 s on 4 vCPUs (AMD EPYC).", "r²SCAN single point with exchange couplings (15 atoms, 432 k-points, spin-polarised): 8.3 min on 8 vCPUs (Intel Xeon).", "UppASD, classical Heisenberg Monte Carlo temperature scan with the model's ground state (7 spins and 6,253 couplings per cell, supercells of some thousands of spins): 15 min on 2 vCPUs (Intel Xeon).", "Together these used 96 vCPU-minutes."]}}